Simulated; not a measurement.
{"formula": "ZnAlAsS", "space_group": "R3m", "property": "point defect", "of": {"defect": "Li on Zn's site"}, "method": {"name": "DD-RSH-CAM supercell at one k-point, with the atoms held where r²SCAN left them after a search in PBEsol, and corrected for its size", "program": "VASP 6.6.1, with our DFT code for the band gap and the permittivities, and pydefect 0.10.1 for the correction", "known_error": "Four deep acceptors' levels were 0.4 to 1.2 eV deeper than measured."}, "notes": ["Charges from +1 to −1 were calculated, in a supercell of 48 atoms whose images lie 10.4 Å apart. There, at one mean-value k-point, away from Γ, VASP relaxed ten defect structures with PBEsol, and then, with r²SCAN, the best at each charge that the defect held. A relaxation stops, often at its first step in the second functional, once it is predicted to gain under 4 meV more in the first or 8 meV in the second, and that gain is counted. One that runs out of steps may have up to 50 meV left. The size correction (after Kumagai and Oba) uses a static permittivity of 9.5 to 9.9 by axis.", "Only the nearest neighbours are listed, so longer bonds may be left out.", "The remaining notes are on the crystal's structure and ground state.", "The gap in r²SCAN is typically 20 to 30% too narrow, by our tests."], "caution": "Some of these results are doubtful; see the notes after them.", "structure": {"cell": {"a": 3.932, "c": 19.068}, "sites": [["Zn", "3a", 0, 0, 0], ["Al", "3a", 0, 0, 0.4972], ["As", "3a", 0, 0, 0.8733], ["S", "3a", 0, 0, 0.3762]], "relaxed_in": "r²SCAN", "starting_structure": "a calculated one from the Alexandria database"}, "values": {"host_band_gap_eV": 2.64, "stable_charges": [0, -1], "further_charges_may_be_stable": true, "transition_levels": [{"charges": "0/-1", "above_valence_band_eV": null, "below_conduction_band_eV": null}]}, "ground_state": {"method": "r²SCAN", "program": "our DFT code", "energy_above_hull_meV_per_atom": 3, "magnetic_order": "none"}, "notes_on_the_results": {"notes": ["VASP then ran DD-RSH-CAM on two of the defect's structures and on the perfect cell, with the atoms held. Those are the states that were stable in r²SCAN or might become so, and the hybrid hasn't tested any other charge. The valence-band top is the perfect cell's highest level, moved by r²SCAN's step from its k-point to the true top, and the gap of 2.6 eV is DD-RSH-CAM's by our DFT code. DD-RSH-CAM's share of exact exchange falls from 100% at short range to 15% at long range, which is the inverse of the crystal's electronic permittivity, and is half way between at 0.4 Å.", "As the Fermi level rises through the gap, the defect's charge goes from 0 to −1. (0/−1) isn't settled: at a charge of 0, the study in r²SCAN, with self-interaction taken out, traps its hole, and the hybrid binds it less than that study does, and by under 0.6 eV if at all, on a structure from that study. It isn't known whether the defect can turn positive.", "Counting from the valence-band top, the study from r²SCAN's energies, in HSE06's gap of 2.3 eV, has (0/−1) at 0.35 eV. That puts (0/−1) 1.92 eV below HSE06's conduction-band bottom. That study's energy at a charge of 0 isn't plain r²SCAN's, whose self-interaction tends to spread a carrier. The trapped hole's energy is taken from its orbital, as calculated in the same structure without that carrier.", "At a charge of −1, it has 3 S at 2.45 Å and 1 As at 2.51 Å, where Zn had 3 S at 2.41 Å and 1 As at 2.42 Å.", "With self-interaction taken out, the study in r²SCAN traps a hole 0.35 eV from the valence-band top, at a charge of 0. Methods can differ by half an eV or more on such a carrier, even on one structure.", "These further numbers aren't settled. A state at a charge of 0 isn't counted, since a carrier is bound less than in r²SCAN with its self-interaction taken out. If it is counted, then by DD-RSH-CAM's own states, at 0 and −1, (0/−1) lies 0.28 eV above the valence-band top. The energy of so spread a hole depends on the cell. At its one k-point, the perfect crystal's highest filled level lies 0.28 eV below the valence-band top, and the hole gains up to 0.27 eV by exchange with itself.", "No starting structure put a second hole into the first one's distortion, so a state with two may lie lower than any here, which would deepen its level or add one."]}, "run_times": {"this_property": ["Our DFT code, r²SCAN DFPT permittivity and Born charges with their ground state (4 atoms, 196 k-points, further k-points of its own for the field's response): 17 s on 4 vCPUs (AMD EPYC).", "Our DFT code, RPA@r²SCAN dielectric matrix at one q-point with its ground state (4 atoms, 4 k-points, 764 empty bands, 150 eV screening cutoff): 8 s on 4 vCPUs (Intel Xeon).", "Our DFT code, DD-RSH-CAM single point (4 atoms, 108 k-points): 12 s on 16 vCPUs (Intel Xeon).", "Our DFT code, r²SCAN single point (4 atoms, 108 k-points): 5 s on 4 vCPUs (AMD EPYC).", "Our DFT code, HSE06 single point (4 atoms, 108 k-points): 8 s on 16 vCPUs (AMD EPYC).", "Our DFT code, r²SCAN single point with band energies (4 atoms, 256 k-points, bands at 4 k-points): 6 s on 4 vCPUs (AMD EPYC).", "Our DFT code, r²SCAN DFPT Γ-point phonons, permittivity and Born charges with their ground state (4 atoms, 196 k-points, further k-points of its own for the field's response): 27 s on 4 vCPUs (AMD EPYC).", "pydefect, finite-size charge corrections, 13 runs: 2 to 4 s each on 4 vCPUs, summing to 30 s.", "Its runs, timed or not, include those on the perfect crystal, and the semilocal search for the defect's structures."]}}